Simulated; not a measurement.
{"formula": "NaTlTe2", "space_group": "P-6m2", "property": "optical response and colour of a metal", "method": {"name": "r²SCAN+rVV10", "program": "dft", "known_error": "In our tests on 21 metals, its reflectance near 633 nm missed the measured one by 4 percentage points in the median, but by 19 to 28 in copper, TiN and AuAl₂, and in an earlier test by 38 in VN."}, "notes": ["The spectrum is that of independent particles, without local fields or spin–orbit coupling. The free electrons' damping isn't calculated, but taken as 0.1 eV. The transitions between bands are smeared by 0.1 eV, and their lifetimes, which would smooth peaks and dips, are left out.", "A reflectance is a flat surface's at normal incidence, and the colour is that of its mirror reflection in daylight. They and ε are means over polarisations. The film is free-standing and has that mean ε, and the sunlight is AM1.5G. The sphere is far smaller than the wavelength, and a value for a range is a mean over photon energy. The dip is the lowest clear local minimum from 390 to 750 nm, and its place is only rough."], "caution": "Some of these results are doubtful; see the notes after them.", "structure": {"cell": {"a": 4.962, "c": 6.57}, "sites": [["Na", "1a", 0, 0, 0], ["Tl", "1d", "1/3", "2/3", 0.5], ["Te", "2i", "2/3", "1/3", 0.2181]], "relaxed_in": "r²SCAN+rVV10", "starting_structure": "a calculated one, made by putting other elements into a structure from the Materials Project or the Crystallography Open Database and relaxing it with the learned potential PET-OMat"}, "values": {"unscreened_plasma_energy_of_free_electrons_eV": null, "polarisation_of_plasmon_and_onset": "none, as they are those of the mean ε", "lowest_plasmon_eV": null, "interband_onset_eV": null, "reflectance_percent": {"450 nm": 25, "550 nm": 22, "633 nm": 34, "650 nm": 37}, "permittivity_at_633_nm": {"ε1": 0.57, "ε2": 6.0}, "dip_in_reflectance": {"wavelength_nm": 510, "reflectance_percent": 18}, "interband_ε2": {"0.5 eV": 14, "0.75 eV": 15, "1 eV": 14, "1.25 eV": 14, "1.5 eV": 12, "2 eV": 5.2, "3 eV": 5.0, "5 eV": 8.4}, "colour_CIELAB": {"L*": 56, "a*": 15, "b*": -1, "C*": 15}, "sunlight_absorbed_by_an_opaque_piece_percent": 68, "daylight_through_a_10_nm_film_percent": 72, "width_of_hyperbolic_range_eV": 0.0, "absorption_of_a_small_sphere_in_water_um2_per_um3": {"400 to 700 nm": 10, "700 to 1350 nm": 4.9}, "mean_interband_ε2_from_800_to_2500_nm": 14}, "ground_state": {"method": "r²SCAN+rVV10", "program": "dft", "energy_above_hull_meV_per_atom": 57, "magnetic_order": "none"}, "notes_on_the_results": {"notes": ["In this method it is a semimetal, whose few free carriers depend on how the Fermi level is smeared. Their plasma energy comes out about 0.2 eV (0.1 across c and 0.3 along c), which is too rough to count as a value, and the plasmon gets none either.", "Up to 8 eV, the mean ε₂ of the transitions between bands has local peaks of 15 at 0.8 eV and 12 at 4.4 eV. It is already over 1 at 0.3 eV, the lowest energy that is looked at, so no onset is given.", "At 633 nm, by axis, ε is 3.9 + 4.3i across c and −6.1 + 9.2i along c. Depending on the polarisation, it reflects 22% across c and 59% along c, a contrast of 37 points.", "Between 0.5 and 5 eV, a small sphere of it in water absorbs with its most prominent peak at 2.15 eV, where its cross-section for each volume is 17 μm² per μm³ and ε is −2.5 + 6.3i for the polarisation that absorbs most. By 5 eV that cross-section has risen further, to 78. The sphere's plasmon needs ε₁ near −3.5 and a small ε₂.", "From 3.85 eV to 4.90 eV, ε₁ is negative for one polarisation and positive for another, and that is the widest of several such stretches. But to count as hyperbolic it has to be larger in size than ε₂ in both, and no such range is 0.05 eV wide. Within that stretch it comes nearest at 4.24 eV, where ε is 10 + 12i across c and −8.4 + 10i along c.", "The remaining notes are on the crystal's structure and ground state.", "The ground state's bands, in r²SCAN+rVV10, touch or overlap only slightly, and that functional can close a real gap.", "Spin–orbit coupling takes the ground state's density of states at the Fermi level from 0.01 to 0.04 per eV per atom."]}, "run_times": {"this_property": ["r²SCAN+rVV10 single point with independent-particle optics (4 atoms, 294 k-points, 65 bands, k·p interpolation between the k-points): 59 s on 4 vCPUs (Intel Xeon)."]}}